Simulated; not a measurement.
{"formula": "Na3Ba2USe6", "space_group": "C2/m", "property": "Bader charges", "method": {"name": "r²SCAN+rVV10, with Bader's analysis of the density", "program": "our DFT code", "known_error": "In our tests on over 100 crystals, our DFT code's and VASP's mean charges of an element differed by 0.01 e in the median, and by about 0.3 e at most, in perchlorates, where our DFT code's match a calculation with all the electrons."}, "notes": ["A Bader charge is not an oxidation state: in a salt it's usually smaller, and in an alloy it also counts how the atoms share the space.", "Our own script averages the atoms' charges, and gives any maximum of the density on a bond between two like atoms of a non-metal or metalloid to those atoms.", "The values leave out spin–orbit coupling.", "The remaining notes are on the crystal's structure and ground state.", "A partly filled 5f shell has several states in r²SCAN, and a calculation can end in one that is up to 0.1 eV per atom above the lowest, with another gap and another ranking of the magnetic orders.", "The ground state's moments on uranium are the spins alone, without the orbital moments that spin–orbit coupling brings. The real moments on uranium, and their order, may be quite different, or they may vanish.", "r²SCAN puts the filled 5f levels of uranium too high and the empty ones too low, so the real gap may be much wider than r²SCAN's.", "With spin–orbit coupling a gap in r²SCAN+rVV10 is usually too narrow, so it needn't be nearer the real one than the gap without.", "r²SCAN+rVV10 can choose the wrong magnetic order, or give one to a crystal that really has none."], "caution": "The crystal's structure or ground state is in some doubt; see the notes after the results.", "values": {"mean_charges_e": {"Na": 0.86, "Ba": 1.42, "U": 2.04, "Se": -1.24}, "mean_basin_volumes_Å3": {"Na": 10.4, "Ba": 27.6, "U": 19.9, "Se": 41.1}}, "structure": {"cell": {"a": 7.772, "b": 13.501, "c": 7.225, "beta": 111.38}, "sites": [["Na", "2a", 0, 0, 0], ["Na", "4g", 0, 0.3385, 0], ["Ba", "4h", 0, 0.168, 0.5], ["U", "2d", 0, 0.5, 0.5], ["Se", "4i", 0.2873, 0, 0.7326], ["Se", "8j", 0.2277, 0.3545, 0.7471]], "relaxed_in": "r²SCAN+rVV10", "starting_structure": "a calculated one from the Alexandria database"}, "ground_state": {"method": "r²SCAN+rVV10", "program": "our DFT code", "energy_above_hull_meV_per_atom": 24, "magnetic_order": "antiferromagnetic"}, "notes_on_the_results": {"notes": ["The remaining notes are on the crystal's structure and ground state.", "The ground state's band edges weren't searched for again with spin–orbit coupling, so its gap with that may be too wide."]}, "run_times": {"this_property": ["Our DFT code, r²SCAN+rVV10 single point with Bader charges (24 atoms, 60 k-points, spin-polarised): 1.8 min on 16 vCPUs (Intel Xeon)."]}}